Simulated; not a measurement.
{"formula": "EuFe2As2", "space_group": "I4/mmm", "property": "altermagnetism and spin splitting", "method": {"name": "r²SCAN", "program": "dft", "known_error": "Its classing of a given order agreed with a second analysis for all 137 antiferromagnets in our tests, so it is as sure as the calculated order and structure."}, "notes": ["The remaining notes are on the crystal's structure and ground state.", "r²SCAN can make the volume of a compound of divalent Eu 5% too small.", "r²SCAN puts europium's filled 4f states too high, which often closes a gap.", "In square sheets of Fe in tetrahedra, r²SCAN gives moments that are too large, and often a gap. Real crystals with such sheets are mostly metals, with smaller moments or, as in FeSe and LiFeAs, no magnetic order.", "r²SCAN can give a metal moments that are too large, or that the real one lacks, and can choose the wrong order."], "caution": "The crystal's structure or ground state is in some doubt; see the notes after the results.", "structure": {"cell": {"a": 3.932, "c": 12.344}, "sites": [["Eu", "2a", 0, 0, 0], ["Fe", "4d", 0, 0.5, 0.25], ["As", "4e", 0, 0, 0.3648]], "relaxed_in": "r²SCAN", "starting_structure": "a measured one from the Crystallography Open Database"}, "values": {"is_altermagnet": false, "largest_spin_moment_within_a_sphere_μB": 6.83}, "measured": ["Measured: ordered moment 6.8 μB (for Eu, in the orthorhombic phase that it takes on cooling)."], "ground_state": {"method": "r²SCAN", "program": "dft", "energy_above_hull_meV_per_atom": 0, "magnetic_order": "antiferromagnetic"}, "notes_on_the_results": {"notes": ["In the calculated order, Fe spins are opposed in half of the Fe–Fe pairs at 2.78 Å and in all at 3.93 Å. In the calculated order, Eu spins are opposed in all of the Eu–Eu pairs at 3.93 Å and in none at 5.56 Å. The real crystal's pattern can be another.", "It isn't an altermagnet, since a translation takes one spin's atoms to the other's, which makes the two spins' bands the same at every k-point. None of the orders that were searched is one.", "The remaining notes are on the crystal's structure and ground state.", "In its magnetic order, a distortion strains the crystal by up to 2.0%, which is averaged out in the structure that is given."]}}